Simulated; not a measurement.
{"formula": "Mg3Fe3O8", "space_group": "R-3m", "property": "magnetic moments under pressure", "method": {"name": "r²SCAN+U (U = 2.5 eV on Fe), from cells of slightly less and more volume with the shape and atoms relaxed, at 0 K", "program": "dft", "known_error": "In our tests of r²SCAN on three strongly magnetic metals, the net moment's fall with pressure was within 12% of the measured one in two of them, but three times too small in YFe₂, and in 29 crystals whose d ln m/d ln V was 1 or more, another meta-GGA found no magnetic order in half, and typically differed by a factor of two in the rest."}, "notes": ["The remaining notes are on the crystal's structure and ground state.", "r²SCAN+U can choose the wrong magnetic order, or give one to a crystal that really has none."], "caution": "Some of these results are doubtful; see the notes after them.", "values": {"log_moment_slope_with_log_volume": 0.23, "hydrostatic_bulk_modulus_GPa": 168}, "structure": {"cell": {"a": 5.906, "c": 14.484}, "sites": [["Mg", "9d", 0.5, 0, 0.5], ["Fe", "3a", 0, 0, 0], ["Fe", "6c", 0, 0, 0.3689], ["O", "6c", 0, 0, 0.2421], ["O", "18h", 0.1555, 0.8445, 0.0801]], "relaxed_in": "r²SCAN+U (U = 2.5 eV on Fe)", "starting_structure": "a calculated one from the Alexandria database"}, "ground_state": {"method": "r²SCAN+U", "program": "dft", "energy_above_hull_meV_per_atom": 52, "magnetic_order": "ferrimagnetic", "kind_of_order_is_decided_in_this_method": false}, "notes_on_the_results": {"notes": ["With 2% less and more volume (steps of 0.02 in ln V), and the shape and atoms relaxed, in the same magnetic order, the pressure changes by +3.50 and −3.22 GPa, which is a bulk modulus of 168 GPa. Each 1% of volume changes a by 0.33% and c by 0.34%.", "The integral of the spin density's size, which is 0.98 μB per atom, changes by −0.46% when squeezed and by +0.45% when stretched, so d ln m/d ln V is 0.23. The net moment doesn't change.", "Its elastic constants didn't settle whether the structure is mechanically stable, and these results are for it with its symmetry kept.", "The remaining notes are on the crystal's structure and ground state.", "The magnetic order is undecided, since the lowest states are too close to rank with confidence.", "The crystal comes out as a metal with its U, which suits insulators: a U favours moments, and an order of charges or orbitals that would open a gap can be missed."]}, "run_times": {"this_property": ["r²SCAN+U relaxation in a fixed cell, 5 runs (14 atoms, 9×9×9 k-mesh, spin-polarised): from 18 s (4 steps) to 51 s (2 steps) on 16 vCPUs, summing to 2.4 min."]}}